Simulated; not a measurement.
{"formula": "LaV2Al20", "space_group": "Fd-3m", "property": "a calculation that gave no result", "of": "relaxed structure and ground state", "method": {"name": "SCAN", "program": "VASP 6.6.1", "in_general": "The crystal is relaxed with density functional theory in VASP, a plane-wave PAW code, using SCAN, a meta-GGA functional, with spin. DFT starts from a learned potential's guess (PET-MAD or PET-OMat) where that lies near the starting structure, and from the starting structure too where the guess goes far. A few collinear magnetic orders are tried wherever a moment survives, and the relaxation keeps the starting symmetry unless such an order lowers it. All this is at 0 K, for perfectly ordered crystals, without zero-point energy, spin–orbit coupling, a Hubbard U or long-range dispersion forces. VASP gives the energies, forces and stresses, and our own optimiser moves the atoms and the cell, with the stress corrected for the finite cutoff."}, "notes": ["Its times may leave out other runs that it had begun."], "structure": {"relaxed_in": null, "starting_structure": "a measured one from the Crystallography Open Database", "before_relaxation": {"space_group": "Fd-3m", "origin_choice": 2, "cell": {"a": 14.623}, "sites": [["La", "8a", 0.125, 0.125, 0.125], ["V", "16d", 0.5, 0.5, 0.5], ["Al", "16c", 0, 0, 0], ["Al", "48f", 0.4871, 0.125, 0.125], ["Al", "96g", 0.0586, 0.0586, 0.3264]]}}, "notes_on_the_results": {"notes": ["The electrons settled in another state when the bands were calculated."]}, "run_times": {"this_calculation": ["The learned potential PET-OMat, first guess at the structure, which DFT may not use (46 atoms): 14 s on 4 vCPUs (AMD EPYC).", "VASP, SCAN single point, 8 runs (46 atoms, spin-polarised): from 17 min (3×3×3 k-mesh, light settings) to 4.3 h (4×4×4 k-mesh) on 16 vCPUs, summing to 14 h.", "VASP, SCAN single point (46 atoms, 3×3×3 k-mesh, light settings): 10 min on 4 vCPUs (AMD EPYC).", "The learned potential PET-OMat, finite-difference Hessian to precondition DFT's relaxation, 5 runs (46 atoms): 10 to 19 s each on 4 vCPUs, summing to 64 s.", "VASP, SCAN relaxation, 4 runs (46 atoms, spin-polarised): from 1.9 h to 3.4 h (both of those: 3×3×3 k-mesh, 4 steps) on 32 vCPUs (AMD EPYC), summing to 11 h.", "VASP, SCAN relaxation, unfinished (46 atoms, 75 k-points, spin-polarised): 5.0 h on 32 vCPUs (AMD EPYC).", "VASP, SCAN single point with band energies, 2 runs (46 atoms, 4×4×4 k-mesh, bands at 22 k-points, spin-polarised): 2.5 to 4.2 h each on 32 vCPUs (AMD EPYC).", "Together these used 957 vCPU-hours."]}}